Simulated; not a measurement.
{"material": "Ti₂Pd on AlGaAs₂(110)", "family": "metallic compounds on III–V and II–VI semiconductors", "design": {"semiconductor": "AlGaAs2", "face": "(110)", "contact": "Ti2Pd"}, "name": "Ti₂Pd on AlGaAs₂(110)", "semiconductor": "AlGaAs2", "semiconductor_face": "(110)", "contact": "Ti2Pd", "contact_structure": "relaxed from COD 1522585", "contact_space_group": "I4/mmm", "spin": "none, so any magnetic order is left out", "terminating_element": null, "segregated_element": null, "method": "Periodic cells of alternating semiconductor and contact, each with two interfaces and its own orientation of the contact, which takes the strain. The learned potential PET-MAD chose each cell's endings and arrangement. Our DFT code then relaxed all but the semiconductor's middle in r²SCAN (PAW, 480 eV). A barrier joins r²SCAN's Fermi level to the bulk's HSE06 band edges through the electrostatic potential in that middle, with spin–orbit coupling in the valence edge. It and the interface energy are means of the cell's two interfaces. The interface energy is against the bulk semiconductor and the strained contact, whose strain energy is the learned potential's, at the chemical potentials given, which are in the middle of any range that is left free, and against the pure element for any added atoms. That with no reservoir has each cell at the potentials that favour it least, of those that the two crystals allow with the difference between the two mixed elements held as given. A relaxation has settled once its forces are under 0.12 eV/Å and the next step promises under 0.03 eV, or once they are under 0.35 eV/Å and two steps have gained under 0.03 eV.", "check_against_measurements": {"summary": "This method failed its comparison with measurements on such contacts. Against 47 published barriers of cleanly laid contacts on III–V crystals, nearly all pure metals and two on an antimony-covered face, it was 0.30 eV off (root mean square), and 0.19 eV too low on average. The difference between two contacts on one crystal was 0.22 eV off, which is worse than the 0.17 eV of predicting none, though the difference between two semiconductors under one metal did beat that. These compounds, the ordered alloys and interface energies are unchecked. So these values are this method's, and aren't known to be a real contact's.", "properties": {}}, "notes": ["arsenic's chemical potential is against its layers as r²SCAN relaxed them, which lie much further apart than in grey arsenic", "every interface is clean and at 0 K; the search lets the outer 3 to 4 Å of each crystal mix, which for a reactive metal can take up most or all of the contact, as that may be only 11 Å thick", "the search is short and can miss the lowest arrangement, and the barriers have no image lowering or band bending", "the k-mesh is shifted to leave out the zone's centre, so states at a band's very edge aren't sampled; a negative barrier means that the Fermi level lies in the band, and its size is rough", "VASP supplied the band edges' small steps from the k-mesh to the true extrema, and the spin–orbit shift", "the two mixed elements' chemical potentials differ as the energies of formation of AlAs and GaAs do, or as nearly as the contact allows", "AlGaAs₂ is an ordered crystal, which stands for the alloy with equal parts", "a parent compound's calculated gap is 0.2 to 0.4 eV too narrow, so this crystal's is probably narrower than the real alloy's"], "caution": "Some of these results are doubtful; see the notes after them.", "electron_barrier_eV": 0.79, "hole_barrier_eV": 0.95, "hse06_band_gap_eV": 1.74, "interface_energy_J_per_m2": 0.52, "interface_energy_with_no_reservoir_J_per_m2": 0.88, "values_are": "means over the cells", "cells_without_a_result": 0, "barrier_standard_error_eV": 0.07, "barrier_standard_error_is": "from the 0.14 eV by which such a contact's cells usually scatter", "chemical_potentials_against_the_elements_eV": {"Al": -0.79, "Ga": -0.45, "As": -0.45, "Ti": -0.35, "Pd": -0.7}, "cells": [{"contact_face": "(001)", "contact_strains_percent": [2.3, -3.7], "area_angstrom2": 113.8, "formula": "Al35As77Ga40Pd36Ti74", "electron_barrier_eV": 0.75, "hole_barrier_eV": 0.98, "interface_energy_J_per_m2": 0.48, "rough_electron_barriers_at_the_semiconductors_upper_and_lower_faces_from_the_field_in_its_middle_eV": [0.69, 0.82], "k_mesh": [4, 2, 1], "largest_force_eV_per_angstrom": 0.045, "relaxation_settled": true, "thickest_mixed_layer_angstrom": 1.5, "contact_atoms": 110, "contact_atoms_over_3.6_angstrom_from_the_semiconductors": 68, "structure_from_the_learned_potential": {"lattice_angstrom": [[-8.029, 5.667, 0.0], [-4.015, -11.333, 0.0], [1.427, -3.852, 45.614]], "species": ["Pd", "Pd", "Pd", "Pd", "Pd", "Pd", "Pd", "Pd", "Pd", "Pd", "Pd", "Pd", "Ti", "Ti", "Ti", "Ti", "Ti", "Ti", "Ti", "Ti", "Ti", "Ti", "Ti", "Ti", "As", "Ga", "As", "As", "Ga", "As", "Ga", "Ga", "Ga", "As", "Ti", "As", "Al", "As", "Al", "Al", "As", "As", "Al", "As", "As", "Al", "As", "As", "As", "As", "Ga", "Ga", "As", "Ga", "Ga", "Ga", "Al", "Al", "Al", "Al", "Al", "As", "As", "As", "As", "As", "Ga", "As", "Ga", "As", "Ga", "As", "Ga", "As", "Ga", "As", "Al", "Al", "Al", "Al", "Al", "As", "As", "As", "As", "As", "Ga", "As", "Ga", "As", "Ga", "As", "Ga", "As", "Ga", "As", "Al", "Al", "Al", "Al", "Al", "As", "As", "As", "As", "As", "Ga", "As", "Ga", "As", "Ga", "As", "Ga", "As", "Ga", "As", "Al", "Al", "Al", "Al", "Al", "As", "As", "As", "As", "As", "Ga", "As", "Ga", "As", "Ga", "As", "Ga", "As", "Ga", "As", "As", "As", "As", "As", "As", "Al", "Al", "Al", "Al", "Al", "Ga", "Ga", "Ga", "As", "Ga", "Ga", "As", "As", "As", "As", "As", "As", "Al", "Al", "As", "Al", "Al", "As", "Al", "As", "Ga", "Ti", "Ga", "As", "As", "Ga", "As", "As", "Ga", "As", "Ti", "Ga", "As", "Ti", "Ti", "Ti", "Ti", "Ti", "Ti", "Ti", "Ti", "Ti", "Ti", "Ti", "Pd", "Pd", "Pd", "Pd", "Pd", "Pd", "Pd", "Pd", "Pd", "Pd", "Pd", "Pd", "Ti", "Ti", "Ti", "Ti", "Ti", "Ti", "Ti", "Ti", "Ti", "Ti", "Ti", "Ti", "Ti", "Ti", "Ti", "Ti", "Ti", "Ti", "Ti", "Ti", "Ti", "Ti", "Ti", "Ti", "Pd", "Pd", "Pd", "Pd", "Pd", "Pd", "Pd", "Pd", "Pd", "Pd", "Pd", "Pd", "Ti", "Ti", "Ti", "Ti", "Ti", "Ti", "Ti", "Ti", "Ti", "Ti", "Ti", "Ti", "Ti", "Ti", "Ti", "Ti", "Ti", "Ti", "Ti", "Ti", "Ti", "Ti", "Ti", "Ti"], "cartesian_positions_angstrom": [[-2.692, 1.284, -17.932], [-8.312, 3.084, -17.935], [-5.499, 2.193, -17.922], [-7.493, -3.549, -17.877], [-3.727, -1.505, -17.858], [-10.282, -2.626, -17.815], [-8.424, -6.373, -17.78], [-6.605, -0.671, -17.802], [-9.376, 0.213, -17.812], [-11.218, -5.436, -17.701], [-4.561, -4.399, -17.788], [-5.638, -7.35, -17.83], [-6.328, -5.519, -16.144], [-5.654, -2.577, -16.095], [-4.834, 0.331, -16.119], [-4.29, -9.108, -16.125], [-2.715, -3.222, -16.131], [-6.149, 3.926, -16.002], [-3.228, -6.318, -16.003], [-8.452, -1.772, -15.881], [-7.388, -8.491, -15.894], [-9.242, -4.568, -15.884], [-7.866, 1.197, -15.868], [-2.038, -0.068, -15.862], [-8.601, 3.617, -15.483], [-5.278, -7.14, -14.511], [-10.411, -2.746, -14.523], [-5.629, 1.968, -14.342], [-3.988, -1.479, -14.394], [-7.03, -3.825, -14.278], [-8.094, -6.424, -14.248], [-11.461, -5.597, -14.333], [-6.628, -0.67, -14.261], [-1.83, -4.761, -14.213], [-4.382, -4.508, -14.105], [-5.841, -9.715, -14.02], [-1.888, -3.068, -12.161], [-7.991, 4.268, -12.194], [-10.085, -2.404, -12.119], [-5.975, 2.849, -12.045], [-4.149, -6.726, -12.09], [-7.864, -1.268, -12.069], [-6.154, -2.991, -11.944], [-3.98, -1.784, -11.993], [-8.008, -7.085, -11.907], [-5.958, -8.428, -11.867], [-10.087, -4.12, -10.214], [-5.962, 1.391, -10.073], [-1.984, 1.345, -10.016], [-1.944, -4.292, -10.032], [-7.993, 5.629, -10.115], [-3.99, -0.088, -10.075], [-6.089, -4.258, -9.903], [-8.115, -5.588, -9.993], [-7.956, -0.002, -9.985], [-4.059, -5.599, -9.922], [-10.052, -2.858, -8.071], [-6.003, 2.808, -8.041], [-1.967, -2.838, -8.042], [-6.047, -8.513, -8.031], [-6.031, -2.794, -7.972], [-7.989, 4.247, -8.063], [-8.055, -7.08, -8.036], [-3.992, -1.445, -8.028], [-4.026, -7.117, -8.012], [-8.045, -1.435, -8.009], [-8.029, -5.667, -6.022], [-6.022, 1.422, -6.022], [-8.029, 0.0, -6.022], [-10.037, -4.245, -6.022], [-4.015, -5.667, -6.022], [-6.022, -9.911, -6.022], [-4.015, 0.0, -6.022], [-6.022, -4.245, -6.022], [0.0, 0.0, -6.022], [-2.007, -4.245, -6.022], [-6.022, 2.833, -4.015], [-10.037, -2.833, -4.015], [-6.022, -8.5, -4.015], [-6.022, -2.833, -4.015], [-2.007, -2.833, -4.015], [-8.029, -7.089, -4.015], [-8.029, -1.422, -4.015], [-4.015, -7.089, -4.015], [-4.015, -1.422, -4.015], [-8.029, 4.245, -4.015], [-8.029, -5.667, -2.007], [-6.022, 1.422, -2.007], [-8.029, 0.0, -2.007], [-10.037, -4.245, -2.007], [-4.015, -5.667, -2.007], [-6.022, -9.911, -2.007], [-4.015, 0.0, -2.007], [-6.022, -4.245, -2.007], [0.0, 0.0, -2.007], [-2.007, -4.245, -2.007], [-6.022, 2.833, 0.0], [-10.037, -2.833, 0.0], [-6.022, -8.5, 0.0], [-6.022, -2.833, 0.0], [-2.007, -2.833, 0.0], [-8.029, -7.089, 0.0], [-8.029, -1.422, 0.0], [-4.015, -7.089, 0.0], [-4.015, -1.422, 0.0], [-8.029, 4.245, 0.0], [-8.029, -5.667, 2.007], [-6.022, 1.422, 2.007], [-8.029, 0.0, 2.007], [-10.037, -4.245, 2.007], [-4.015, -5.667, 2.007], [-6.022, -9.911, 2.007], [-4.015, 0.0, 2.007], [-6.022, -4.245, 2.007], [0.0, 0.0, 2.007], [-2.007, -4.245, 2.007], [-6.022, 2.833, 4.015], [-10.037, -2.833, 4.015], [-6.022, -8.5, 4.015], [-6.022, -2.833, 4.015], [-2.007, -2.833, 4.015], [-8.029, -7.089, 4.015], [-8.029, -1.422, 4.015], [-4.015, -7.089, 4.015], [-4.015, -1.422, 4.015], [-8.029, 4.245, 4.015], [-8.029, -5.667, 6.022], [-6.022, 1.422, 6.022], [-8.029, 0.0, 6.022], [-10.037, -4.245, 6.022], [-4.015, -5.667, 6.022], [-6.022, -9.911, 6.022], [-4.015, 0.0, 6.022], [-6.022, -4.245, 6.022], [0.0, 0.0, 6.022], [-2.007, -4.245, 6.022], [-8.04, 4.228, 8.009], [-8.074, -7.108, 8.016], [-8.014, -1.434, 8.029], [-3.995, -1.445, 8.036], [-4.009, -7.071, 8.068], [-10.036, -2.802, 7.997], [-6.007, -2.834, 8.003], [-6.036, -8.466, 8.012], [-6.047, 2.803, 8.038], [-1.998, -2.89, 8.094], [-8.008, 5.802, 9.868], [-8.084, -5.66, 9.983], [-4.04, 0.005, 10.011], [-6.046, -4.338, 9.923], [-8.016, -0.074, 10.061], [-4.029, -5.698, 10.132], [-10.021, -4.15, 10.031], [-2.051, 1.432, 10.006], [-6.055, 1.386, 10.083], [-1.958, -4.296, 10.195], [-4.007, -1.615, 11.865], [-7.941, 4.517, 11.877], [-10.169, -2.664, 11.993], [-5.943, -3.086, 11.956], [-8.084, -7.047, 12.005], [-6.072, 2.918, 11.993], [-1.82, -2.658, 12.07], [-4.152, -6.988, 12.216], [-6.104, -8.563, 12.047], [-7.915, -1.542, 12.168], [-7.814, 5.611, 14.105], [-8.079, -3.497, 14.194], [-4.402, -1.412, 14.231], [-5.467, -4.217, 14.241], [-2.768, 1.345, 14.184], [-8.823, -6.351, 14.316], [-6.092, 2.154, 14.353], [-10.704, -3.129, 14.42], [-7.261, -0.793, 14.496], [-1.301, -2.507, 14.55], [-4.08, -6.499, 15.023], [-6.383, -7.456, 14.632], [-9.882, 0.126, 15.101], [-3.322, -3.542, 15.826], [-4.824, -9.288, 15.849], [-5.112, 0.342, 15.928], [-7.102, 3.929, 16.014], [-2.177, -0.577, 15.941], [-7.984, 1.422, 16.048], [-10.017, -4.91, 16.11], [-7.022, -5.408, 16.06], [-6.119, -2.464, 16.09], [-4.207, 2.889, 16.106], [-9.113, -2.0, 16.249], [-5.99, -7.409, 17.448], [-2.223, -5.42, 17.7], [-0.255, 0.228, 17.747], [-4.062, -1.66, 17.711], [-6.972, -0.707, 17.826], [-5.03, -4.517, 17.712], [-7.898, -3.689, 17.837], [-1.293, -2.536, 17.75], [-3.239, -8.276, 17.742], [-3.062, 1.125, 17.802], [-8.917, -6.506, 17.86], [-5.939, 2.042, 17.912], [-7.118, 3.988, 19.225], [-3.945, 3.004, 19.468], [-5.13, -9.204, 19.418], [-8.154, 1.17, 19.229], [-5.007, 0.16, 19.472], [-2.121, -0.725, 19.458], [-9.104, -1.691, 19.253], [-6.002, -2.668, 19.423], [-3.132, -3.559, 19.401], [-10.123, -4.512, 19.214], [-6.963, -5.566, 19.436], [-4.133, -6.413, 19.388], [-1.037, -2.651, 21.076], [-6.129, 2.108, 21.045], [-3.046, 1.136, 21.269], [-2.045, -5.487, 21.036], [-7.142, -0.735, 21.047], [-4.069, -1.709, 21.27], [-3.02, -8.32, 21.064], [-8.117, -3.588, 21.024], [-5.062, -4.542, 21.25], [-0.011, 0.189, 21.06], [-9.123, -6.399, 21.042], [-6.045, -7.369, 21.314], [-2.899, -3.642, 22.802], [-8.096, 1.132, 22.709], [-5.256, 0.246, 22.768], [-3.879, -6.472, 22.811], [-9.085, -1.696, 22.721], [-6.265, -2.582, 22.784], [-4.87, -9.308, 22.812], [-10.078, -4.533, 22.738], [-7.256, -5.424, 22.786], [-1.878, -0.802, 22.804], [-7.074, 3.973, 22.723], [-4.24, 3.078, 22.771], [-0.975, -2.688, 24.496], [-6.153, 2.105, 24.466], [-3.057, 1.146, 24.277], [-1.978, -5.503, 24.498], [-7.157, -0.701, 24.509], [-4.086, -1.684, 24.287], [-2.975, -8.347, 24.514], [-8.164, -3.555, 24.482], [-5.093, -4.534, 24.277], [0.049, 0.142, 24.497], [-9.145, -6.409, 24.482], [-6.07, -7.377, 24.324], [-3.15, -3.566, 26.064], [-8.077, 1.156, 26.402], [-5.011, 0.213, 26.093], [-4.125, -6.401, 26.101], [-9.073, -1.692, 26.347], [-6.05, -2.651, 26.099], [-5.083, -9.263, 26.106], [-10.076, -4.572, 26.373], [-7.044, -5.491, 26.096], [-2.11, -0.718, 26.064], [-7.033, 3.923, 26.351], [-4.02, 2.972, 26.125]]}, "structure_relaxed_in_r2scan": {"lattice_angstrom": [[-8.029, 5.667, 0.0], [-4.015, -11.333, 0.0], [1.426, -3.84, 45.565]], "species": ["Pd", "Pd", "Pd", "Pd", "Pd", "Pd", "Pd", "Pd", "Pd", "Pd", "Pd", "Pd", "Ti", "Ti", "Ti", "Ti", "Ti", "Ti", "Ti", "Ti", "Ti", "Ti", "Ti", "Ti", "As", "Ga", "As", "As", "Ga", "As", "Ga", "Ga", "Ga", "As", "Ti", "As", "Al", "As", "Al", "Al", "As", "As", "Al", "As", "As", "Al", "As", "As", "As", "As", "Ga", "Ga", "As", "Ga", "Ga", "Ga", "Al", "Al", "Al", "Al", "Al", "As", "As", "As", "As", "As", "Ga", "As", "Ga", "As", "Ga", "As", "Ga", "As", "Ga", "As", "Al", "Al", "Al", "Al", "Al", "As", "As", "As", "As", "As", "Ga", "As", "Ga", "As", "Ga", "As", "Ga", "As", "Ga", "As", "Al", "Al", "Al", "Al", "Al", "As", "As", "As", "As", "As", "Ga", "As", "Ga", "As", "Ga", "As", "Ga", "As", "Ga", "As", "Al", "Al", "Al", "Al", "Al", "As", "As", "As", "As", "As", "Ga", "As", "Ga", "As", "Ga", "As", "Ga", "As", "Ga", "As", "As", "As", "As", "As", "As", "Al", "Al", "Al", "Al", "Al", "Ga", "Ga", "Ga", "As", "Ga", "Ga", "As", "As", "As", "As", "As", "As", "Al", "Al", "As", "Al", "Al", "As", "Al", "As", "Ga", "Ti", "Ga", "As", "As", "Ga", "As", "As", "Ga", "As", "Ti", "Ga", "As", "Ti", "Ti", "Ti", "Ti", "Ti", "Ti", "Ti", "Ti", "Ti", "Ti", "Ti", "Pd", "Pd", "Pd", "Pd", "Pd", "Pd", "Pd", "Pd", "Pd", "Pd", "Pd", "Pd", "Ti", "Ti", "Ti", "Ti", "Ti", "Ti", "Ti", "Ti", "Ti", "Ti", "Ti", "Ti", "Ti", "Ti", "Ti", "Ti", "Ti", "Ti", "Ti", "Ti", "Ti", "Ti", "Ti", "Ti", "Pd", "Pd", "Pd", "Pd", "Pd", "Pd", "Pd", "Pd", "Pd", "Pd", "Pd", "Pd", "Ti", "Ti", "Ti", "Ti", "Ti", "Ti", "Ti", "Ti", "Ti", "Ti", "Ti", "Ti", "Ti", "Ti", "Ti", "Ti", "Ti", "Ti", "Ti", "Ti", "Ti", "Ti", "Ti", "Ti"], "cartesian_positions_angstrom": [[-2.601, 1.255, -17.879], [-8.388, 3.112, -17.94], [-5.509, 2.164, -17.895], [-7.508, -3.54, -17.846], [-3.666, -1.508, -17.843], [-10.302, -2.644, -17.801], [-8.47, -6.421, -17.763], [-6.639, -0.629, -17.786], [-9.429, 0.23, -17.774], [-11.264, -5.507, -17.628], [-4.524, -4.41, -17.771], [-5.622, -7.354, -17.739], [-6.368, -5.444, -16.159], [-5.626, -2.544, -16.096], [-4.77, 0.286, -16.054], [-4.261, -9.146, -16.133], [-2.727, -3.281, -16.079], [-6.116, 3.859, -15.925], [-3.205, -6.277, -15.953], [-8.447, -1.751, -15.875], [-7.459, -8.476, -15.922], [-9.259, -4.543, -15.881], [-7.853, 1.158, -15.834], [-2.046, -0.166, -15.804], [-8.584, 3.539, -15.506], [-5.315, -7.178, -14.627], [-10.424, -2.707, -14.533], [-5.582, 1.917, -14.303], [-3.939, -1.51, -14.328], [-7.014, -3.821, -14.263], [-8.106, -6.41, -14.252], [-11.471, -5.612, -14.461], [-6.614, -0.674, -14.256], [-1.829, -4.768, -14.12], [-4.394, -4.609, -14.015], [-5.952, -9.667, -14.057], [-1.863, -3.054, -12.146], [-8.001, 4.31, -12.225], [-10.11, -2.382, -12.127], [-6.003, 2.874, -12.042], [-4.184, -6.708, -12.07], [-7.865, -1.276, -12.064], [-6.15, -2.991, -11.948], [-3.972, -1.806, -11.937], [-8.034, -7.064, -11.905], [-5.997, -8.408, -11.896], [-10.089, -4.104, -10.22], [-5.97, 1.404, -10.066], [-1.985, 1.363, -10.034], [-1.934, -4.289, -10.017], [-7.993, 5.639, -10.135], [-3.991, -0.071, -10.076], [-6.088, -4.261, -9.9], [-8.117, -5.582, -9.99], [-7.95, -0.004, -9.983], [-4.047, -5.59, -9.917], [-10.052, -2.852, -8.074], [-6.005, 2.821, -8.042], [-1.964, -2.827, -8.045], [-6.044, -8.508, -8.041], [-6.028, -2.79, -7.98], [-7.992, 4.268, -8.065], [-8.052, -7.072, -8.026], [-3.992, -1.429, -8.025], [-4.024, -7.107, -8.004], [-8.042, -1.432, -8.002], [-8.029, -5.667, -6.022], [-6.022, 1.422, -6.022], [-8.029, 0.0, -6.022], [-10.037, -4.245, -6.022], [-4.015, -5.667, -6.022], [-6.022, -9.911, -6.022], [-4.015, 0.0, -6.022], [-6.022, -4.245, -6.022], [0.0, 0.0, -6.022], [-2.007, -4.245, -6.022], [-6.022, 2.833, -4.015], [-10.037, -2.833, -4.015], [-6.022, -8.5, -4.015], [-6.022, -2.833, -4.015], [-2.007, -2.833, -4.015], [-8.029, -7.089, -4.015], [-8.029, -1.422, -4.015], [-4.015, -7.089, -4.015], [-4.015, -1.422, -4.015], [-8.029, 4.245, -4.015], [-8.029, -5.667, -2.007], [-6.022, 1.422, -2.007], [-8.029, 0.0, -2.007], [-10.037, -4.245, -2.007], [-4.015, -5.667, -2.007], [-6.022, -9.911, -2.007], [-4.015, 0.0, -2.007], [-6.022, -4.245, -2.007], [0.0, 0.0, -2.007], [-2.007, -4.245, -2.007], [-6.022, 2.833, 0.0], [-10.037, -2.833, 0.0], [-6.022, -8.5, 0.0], [-6.022, -2.833, 0.0], [-2.007, -2.833, 0.0], [-8.029, -7.089, 0.0], [-8.029, -1.422, 0.0], [-4.015, -7.089, 0.0], [-4.015, -1.422, 0.0], [-8.029, 4.245, 0.0], [-8.029, -5.667, 2.007], [-6.022, 1.422, 2.007], [-8.029, 0.0, 2.007], [-10.037, -4.245, 2.007], [-4.015, -5.667, 2.007], [-6.022, -9.911, 2.007], [-4.015, 0.0, 2.007], [-6.022, -4.245, 2.007], [0.0, 0.0, 2.007], [-2.007, -4.245, 2.007], [-6.022, 2.833, 4.015], [-10.037, -2.833, 4.015], [-6.022, -8.5, 4.015], [-6.022, -2.833, 4.015], [-2.007, -2.833, 4.015], [-8.029, -7.089, 4.015], [-8.029, -1.422, 4.015], [-4.015, -7.089, 4.015], [-4.015, -1.422, 4.015], [-8.029, 4.245, 4.015], [-8.029, -5.667, 6.022], [-6.022, 1.422, 6.022], [-8.029, 0.0, 6.022], [-10.037, -4.245, 6.022], [-4.015, -5.667, 6.022], [-6.022, -9.911, 6.022], [-4.015, 0.0, 6.022], [-6.022, -4.245, 6.022], [0.0, 0.0, 6.022], [-2.007, -4.245, 6.022], [-8.033, 4.243, 8.012], [-8.065, -7.102, 8.011], [-8.007, -1.425, 8.021], [-3.994, -1.435, 8.038], [-4.001, -7.071, 8.049], [-10.024, -2.8, 8.004], [-6.004, -2.834, 8.017], [-6.031, -8.47, 8.025], [-6.041, 2.808, 8.047], [-1.991, -2.879, 8.098], [-7.996, 5.819, 9.879], [-8.081, -5.667, 9.992], [-4.031, 0.001, 10.036], [-6.038, -4.35, 9.925], [-8.007, -0.065, 10.055], [-4.011, -5.702, 10.116], [-10.007, -4.141, 10.04], [-2.046, 1.437, 10.022], [-6.044, 1.392, 10.092], [-1.948, -4.285, 10.189], [-4.016, -1.628, 11.877], [-7.919, 4.523, 11.878], [-10.15, -2.656, 12.015], [-5.949, -3.104, 11.97], [-8.066, -7.028, 12.023], [-6.05, 2.915, 12.019], [-1.805, -2.636, 12.063], [-4.136, -6.99, 12.189], [-6.068, -8.553, 12.069], [-7.908, -1.549, 12.146], [-7.83, 5.634, 14.117], [-8.058, -3.442, 14.206], [-4.315, -1.412, 14.261], [-5.488, -4.254, 14.229], [-2.807, 1.318, 14.158], [-8.841, -6.338, 14.353], [-6.089, 2.129, 14.372], [-10.653, -3.063, 14.475], [-7.22, -0.778, 14.481], [-1.29, -2.544, 14.529], [-4.116, -6.474, 15.107], [-6.375, -7.466, 14.587], [-9.905, 0.151, 15.075], [-3.342, -3.549, 15.848], [-4.852, -9.293, 15.798], [-5.093, 0.32, 15.958], [-7.084, 3.896, 16.021], [-2.187, -0.612, 15.943], [-8.022, 1.419, 16.067], [-10.094, -4.888, 16.161], [-6.993, -5.437, 16.056], [-6.088, -2.486, 16.092], [-4.167, 2.853, 16.08], [-9.068, -1.912, 16.304], [-5.979, -7.417, 17.459], [-2.268, -5.445, 17.677], [-0.292, 0.238, 17.732], [-4.037, -1.646, 17.754], [-6.963, -0.681, 17.744], [-5.044, -4.55, 17.684], [-7.91, -3.72, 17.748], [-1.298, -2.54, 17.746], [-3.263, -8.242, 17.656], [-3.054, 1.141, 17.822], [-8.871, -6.54, 17.759], [-5.94, 2.046, 17.871], [-7.112, 3.992, 19.216], [-3.976, 3.025, 19.453], [-5.099, -9.203, 19.406], [-8.152, 1.164, 19.244], [-5.038, 0.172, 19.445], [-2.099, -0.739, 19.448], [-9.111, -1.69, 19.272], [-6.043, -2.655, 19.389], [-3.123, -3.578, 19.392], [-10.12, -4.508, 19.219], [-6.99, -5.534, 19.433], [-4.118, -6.423, 19.387], [-1.043, -2.65, 21.068], [-6.125, 2.107, 21.043], [-3.051, 1.14, 21.204], [-2.056, -5.485, 21.044], [-7.134, -0.738, 21.049], [-4.079, -1.713, 21.199], [-3.032, -8.316, 21.067], [-8.111, -3.588, 21.031], [-5.067, -4.535, 21.191], [-0.02, 0.193, 21.054], [-9.124, -6.394, 21.041], [-6.053, -7.36, 21.268], [-2.955, -3.624, 22.779], [-8.092, 1.136, 22.726], [-5.192, 0.232, 22.731], [-3.933, -6.459, 22.797], [-9.091, -1.7, 22.747], [-6.218, -2.601, 22.753], [-4.921, -9.295, 22.78], [-10.084, -4.533, 22.746], [-7.219, -5.44, 22.767], [-1.936, -0.787, 22.767], [-7.075, 3.983, 22.74], [-4.204, 3.072, 22.747], [-1.003, -2.651, 24.462], [-6.112, 2.092, 24.43], [-3.052, 1.149, 24.319], [-2.021, -5.479, 24.458], [-7.119, -0.721, 24.463], [-4.083, -1.684, 24.324], [-3.022, -8.335, 24.476], [-8.137, -3.574, 24.455], [-5.096, -4.532, 24.315], [0.006, 0.168, 24.473], [-9.122, -6.418, 24.462], [-6.08, -7.377, 24.361], [-3.122, -3.56, 26.074], [-8.074, 1.163, 26.282], [-5.034, 0.211, 26.09], [-4.106, -6.394, 26.102], [-9.079, -1.685, 26.246], [-6.073, -2.64, 26.1], [-5.075, -9.263, 26.127], [-10.086, -4.567, 26.304], [-7.068, -5.476, 26.101], [-2.085, -0.73, 26.087], [-7.032, 3.934, 26.282], [-4.048, 2.974, 26.136]]}}, {"contact_face": "(001)", "contact_strains_percent": [5.6, -0.4], "area_angstrom2": 91.0, "formula": "Al25As56Ga28Pd27Ti63", "electron_barrier_eV": 0.77, "hole_barrier_eV": 0.97, "interface_energy_J_per_m2": 0.46, "rough_electron_barriers_at_the_semiconductors_upper_and_lower_faces_from_the_field_in_its_middle_eV": [0.68, 0.86], "k_mesh": [4, 2, 1], "largest_force_eV_per_angstrom": 0.08, "relaxation_settled": true, "thickest_mixed_layer_angstrom": 2.0, "contact_atoms": 90, "contact_atoms_over_3.6_angstrom_from_the_semiconductors": 51, "structure_from_the_learned_potential": {"lattice_angstrom": [[4.015, 5.667, 0.0], [-12.044, 5.667, 0.0], [-5.459, 1.353, 43.106]], "species": ["Ti", "Ti", "Ti", "Ti", "Ti", "Ti", "Ti", "Ti", "Ti", "Pd", "Pd", "Pd", "Pd", "Pd", "Pd", "Pd", "Pd", "Pd", "Ti", "Ti", "Ti", "Ti", "Ti", "Ti", "Ti", "Ti", "As", "Ti", "As", "Ga", "Ga", "As", "Ti", "Ga", "As", "Ga", "Al", "As", "As", "As", "Al", "Al", "Al", "As", "As", "As", "As", "As", "Ga", "Ga", "Ga", "Ga", "Al", "Al", "Al", "Al", "As", "As", "As", "As", "Ga", "As", "Ga", "As", "Ga", "As", "Ga", "As", "Al", "Al", "Al", "Al", "As", "As", "As", "As", "Ga", "As", "Ga", "As", "Ga", "As", "Ga", "As", "Al", "Al", "Al", "Al", "As", "As", "As", "As", "Ga", "As", "Ga", "As", "Ga", "As", "Ga", "As", "Al", "Al", "Al", "Al", "As", "As", "As", "As", "Ga", "As", "Ga", "As", "Ga", "As", "Ga", "As", "As", "As", "As", "Al", "Al", "As", "Al", "Al", "Ga", "Ga", "As", "Ga", "Ga", "As", "As", "As", "Ti", "Ti", "Al", "Ti", "Ti", "Ti", "Ti", "As", "Ti", "Ti", "As", "As", "As", "Ti", "Ti", "Ti", "Ti", "Ti", "Ti", "Ti", "Ti", "Ti", "Pd", "Pd", "Pd", "Pd", "Pd", "Pd", "Pd", "Pd", "Pd", "Ti", "Ti", "Ti", "Ti", "Ti", "Ti", "Ti", "Ti", "Ti", "Ti", "Ti", "Ti", "Ti", "Ti", "Ti", "Ti", "Ti", "Ti", "Pd", "Pd", "Pd", "Pd", "Pd", "Pd", "Pd", "Pd", "Pd", "Ti", "Ti", "Ti", "Ti", "Ti", "Ti", "Ti", "Ti", "Ti"], "cartesian_positions_angstrom": [[-1.097, 4.324, -19.118], [2.04, 3.627, -19.142], [-1.466, 1.073, -19.141], [-3.827, 8.08, -19.037], [-7.386, 5.546, -19.055], [-10.486, 6.214, -19.105], [-6.831, 8.664, -19.056], [-0.746, 7.392, -18.986], [-4.159, 4.889, -18.885], [-2.706, 2.831, -17.716], [-6.138, 3.702, -17.613], [-8.198, 10.455, -17.616], [0.78, 5.525, -17.595], [-8.625, 7.409, -17.581], [-5.66, 6.746, -17.523], [0.194, 2.547, -17.508], [-5.18, 10.099, -17.441], [-2.698, 6.409, -17.186], [-1.24, 4.581, -16.082], [1.974, 3.708, -15.983], [-10.584, 6.199, -15.954], [-4.16, 8.121, -15.877], [-1.422, 1.041, -15.954], [-0.263, 7.621, -15.896], [-7.208, 8.719, -15.681], [-7.388, 5.858, -15.491], [-6.073, 3.632, -15.126], [-4.126, 5.124, -14.746], [-2.409, 2.916, -14.492], [0.679, 5.382, -14.442], [-5.393, 10.194, -14.323], [-9.283, 7.651, -14.237], [0.162, 2.634, -14.174], [-8.291, 10.97, -14.134], [-5.706, 7.161, -14.044], [-1.957, 6.515, -14.118], [-1.954, 8.382, -12.236], [-4.105, 4.394, -12.156], [-8.0, 4.258, -12.164], [0.162, 4.294, -12.093], [-2.062, 3.08, -11.991], [-5.938, 8.446, -11.925], [-9.872, 8.475, -11.916], [-7.945, 9.93, -11.937], [-2.026, 7.093, -10.102], [-1.996, 1.472, -10.108], [-10.008, 7.049, -9.976], [-6.054, 7.042, -9.967], [-4.04, 5.661, -10.064], [-8.039, 5.594, -10.067], [0.006, 5.718, -10.016], [-8.028, 11.374, -9.991], [-1.997, 8.474, -8.052], [-2.015, 2.838, -8.041], [-6.032, 8.501, -8.008], [-10.02, 8.508, -8.01], [-4.016, 4.242, -8.048], [0.007, 4.244, -8.049], [-8.023, 4.208, -8.036], [-8.031, 9.924, -8.016], [-8.029, 5.667, -6.022], [-6.022, 7.089, -6.022], [-4.015, 5.667, -6.022], [-2.007, 7.089, -6.022], [4.015, 5.667, -6.022], [-10.037, 7.089, -6.022], [0.0, 5.667, -6.022], [-2.007, 1.422, -6.022], [-6.022, 8.5, -4.015], [-6.022, 2.833, -4.015], [2.007, 2.833, -4.015], [-2.007, 2.833, -4.015], [-8.029, 4.245, -4.015], [-4.015, 4.245, -4.015], [-8.029, 9.911, -4.015], [0.0, 4.245, -4.015], [-8.029, 5.667, -2.007], [-6.022, 7.089, -2.007], [-4.015, 5.667, -2.007], [-2.007, 7.089, -2.007], [4.015, 5.667, -2.007], [-10.037, 7.089, -2.007], [0.0, 5.667, -2.007], [-2.007, 1.422, -2.007], [-6.022, 8.5, 0.0], [-6.022, 2.833, 0.0], [-10.037, 8.5, 0.0], [-2.007, 2.833, 0.0], [-8.029, 4.245, 0.0], [-4.015, 4.245, 0.0], [-8.029, 9.911, 0.0], [0.0, 4.245, 0.0], [-8.029, 5.667, 2.007], [-6.022, 7.089, 2.007], [-4.015, 5.667, 2.007], [-2.007, 7.089, 2.007], [4.015, 5.667, 2.007], [-10.037, 7.089, 2.007], [0.0, 5.667, 2.007], [-2.007, 1.422, 2.007], [-6.022, 8.5, 4.015], [-6.022, 2.833, 4.015], [-10.037, 8.5, 4.015], [-2.007, 2.833, 4.015], [-8.029, 4.245, 4.015], [-4.015, 4.245, 4.015], [-8.029, 9.911, 4.015], [0.0, 4.245, 4.015], [-8.029, 5.667, 6.022], [-6.022, 7.089, 6.022], [-4.015, 5.667, 6.022], [-2.007, 7.089, 6.022], [4.015, 5.667, 6.022], [-10.037, 7.089, 6.022], [0.0, 5.667, 6.022], [-2.007, 1.422, 6.022], [-7.996, 4.13, 7.847], [-8.079, 9.892, 7.944], [-4.023, 4.247, 8.098], [-6.061, 8.505, 7.999], [-10.057, 8.464, 8.03], [0.022, 4.319, 8.168], [-1.978, 8.412, 8.074], [-1.977, 2.858, 8.082], [-7.675, 5.375, 9.832], [-8.337, 10.984, 10.078], [-9.685, 6.929, 9.999], [-4.32, 5.435, 10.285], [0.063, 5.734, 10.281], [-6.077, 7.568, 10.246], [-2.35, 7.285, 10.309], [-1.762, 1.624, 10.29], [-6.242, 9.954, 11.469], [-6.4, 3.904, 11.639], [-8.959, 9.023, 11.536], [-11.281, 7.029, 11.913], [-7.842, 6.665, 12.044], [-4.59, 7.198, 12.324], [-2.296, 3.044, 12.517], [0.132, 3.728, 12.401], [-1.361, 6.417, 12.605], [1.697, 5.814, 12.604], [-4.402, 9.78, 13.168], [-4.79, 3.305, 13.332], [-7.947, 10.716, 13.456], [-6.639, 8.534, 14.034], [-9.853, 8.926, 14.003], [-6.402, 5.524, 14.142], [-9.668, 6.161, 14.188], [-3.396, 5.216, 14.302], [-0.535, 1.761, 14.327], [-2.934, 8.092, 14.448], [0.546, 7.336, 14.66], [-0.466, 4.665, 14.584], [1.747, 5.393, 15.852], [-4.937, 7.028, 15.813], [-8.508, 4.334, 15.893], [-7.432, 10.761, 16.007], [-2.159, 3.379, 16.105], [-5.09, 3.609, 16.049], [-7.929, 7.355, 15.987], [-1.714, 6.366, 16.083], [1.142, 2.456, 16.189], [-6.184, 8.765, 17.489], [-6.577, 5.564, 17.448], [-3.054, 8.171, 17.525], [-9.147, 9.354, 17.559], [-9.682, 6.214, 17.545], [-0.204, 4.39, 17.563], [-0.786, 1.272, 17.506], [-3.508, 5.105, 17.551], [0.2, 7.472, 17.587], [-7.457, 10.68, 19.209], [-7.886, 7.474, 19.226], [-8.358, 4.327, 19.199], [1.532, 5.636, 19.241], [1.07, 2.46, 19.246], [-1.642, 6.268, 19.204], [-2.084, 3.168, 19.213], [-4.844, 6.917, 19.208], [-5.237, 3.74, 19.181], [-0.731, 1.25, 20.805], [-9.202, 9.424, 20.813], [-9.663, 6.184, 20.798], [0.144, 7.552, 20.76], [-0.229, 4.32, 20.785], [-2.982, 8.126, 20.768], [-3.485, 5.061, 20.755], [-6.184, 8.839, 20.806], [-6.594, 5.599, 20.788], [-7.447, 10.684, 22.435], [-7.937, 7.518, 22.369], [-8.368, 4.349, 22.385], [1.481, 5.643, 22.341], [1.069, 2.436, 22.382], [-1.608, 6.223, 22.3], [-2.082, 3.125, 22.317], [-4.808, 6.921, 22.331], [-5.221, 3.752, 22.309]]}, "structure_relaxed_in_r2scan": {"lattice_angstrom": [[4.015, 5.667, 0.0], [-12.044, 5.667, 0.0], [-5.347, 1.416, 43.112]], "species": ["Ti", "Ti", "Ti", "Ti", "Ti", "Ti", "Ti", "Ti", "Ti", "Pd", "Pd", "Pd", "Pd", "Pd", "Pd", "Pd", "Pd", "Pd", "Ti", "Ti", "Ti", "Ti", "Ti", "Ti", "Ti", "Ti", "As", "Ti", "As", "Ga", "Ga", "As", "Ti", "Ga", "As", "Ga", "Al", "As", "As", "As", "Al", "Al", "Al", "As", "As", "As", "As", "As", "Ga", "Ga", "Ga", "Ga", "Al", "Al", "Al", "Al", "As", "As", "As", "As", "Ga", "As", "Ga", "As", "Ga", "As", "Ga", "As", "Al", "Al", "Al", "Al", "As", "As", "As", "As", "Ga", "As", "Ga", "As", "Ga", "As", "Ga", "As", "Al", "Al", "Al", "Al", "As", "As", "As", "As", "Ga", "As", "Ga", "As", "Ga", "As", "Ga", "As", "Al", "Al", "Al", "Al", "As", "As", "As", "As", "Ga", "As", "Ga", "As", "Ga", "As", "Ga", "As", "As", "As", "As", "Al", "Al", "As", "Al", "Al", "Ga", "Ga", "As", "Ga", "Ga", "As", "As", "As", "Ti", "Ti", "Al", "Ti", "Ti", "Ti", "Ti", "As", "Ti", "Ti", "As", "As", "As", "Ti", "Ti", "Ti", "Ti", "Ti", "Ti", "Ti", "Ti", "Ti", "Pd", "Pd", "Pd", "Pd", "Pd", "Pd", "Pd", "Pd", "Pd", "Ti", "Ti", "Ti", "Ti", "Ti", "Ti", "Ti", "Ti", "Ti", "Ti", "Ti", "Ti", "Ti", "Ti", "Ti", "Ti", "Ti", "Ti", "Pd", "Pd", "Pd", "Pd", "Pd", "Pd", "Pd", "Pd", "Pd", "Ti", "Ti", "Ti", "Ti", "Ti", "Ti", "Ti", "Ti", "Ti"], "cartesian_positions_angstrom": [[-1.218, 4.27, -19.122], [1.942, 3.545, -19.087], [-1.654, 1.11, -19.088], [-3.917, 7.996, -19.045], [-7.454, 5.439, -19.042], [-10.575, 6.157, -19.079], [-6.974, 8.61, -19.02], [-0.792, 7.34, -19.02], [-4.319, 4.863, -19.03], [-2.948, 2.986, -17.618], [-6.112, 3.583, -17.677], [-8.344, 10.502, -17.582], [0.635, 5.449, -17.58], [-8.64, 7.205, -17.5], [-5.699, 6.647, -17.486], [0.047, 2.52, -17.454], [-5.306, 9.912, -17.444], [-2.763, 6.147, -17.39], [-1.27, 4.506, -15.982], [1.914, 3.656, -15.98], [-10.649, 6.189, -15.985], [-4.115, 8.003, -15.917], [-1.564, 1.026, -15.944], [-0.371, 7.513, -15.76], [-7.284, 8.627, -15.759], [-7.464, 5.87, -15.205], [-6.118, 3.672, -15.228], [-4.092, 5.1, -14.915], [-2.493, 2.881, -14.424], [0.638, 5.344, -14.346], [-5.466, 10.058, -14.497], [-9.352, 7.588, -14.227], [0.089, 2.593, -14.176], [-8.348, 10.867, -14.18], [-5.669, 7.221, -14.036], [-2.03, 6.451, -13.983], [-1.921, 8.405, -12.208], [-4.097, 4.433, -12.161], [-7.93, 4.345, -12.247], [0.154, 4.243, -12.026], [-2.069, 3.09, -11.962], [-5.875, 8.531, -11.937], [-9.864, 8.469, -11.913], [-7.941, 9.936, -11.925], [-2.007, 7.11, -10.073], [-1.99, 1.471, -10.09], [-9.979, 7.032, -9.978], [-6.016, 7.101, -9.977], [-4.024, 5.69, -10.068], [-7.978, 5.615, -10.111], [0.013, 5.726, -9.988], [-8.019, 11.38, -9.988], [-1.986, 8.492, -8.041], [-2.009, 2.846, -8.037], [-6.006, 8.525, -8.006], [-10.004, 8.503, -8.021], [-4.006, 4.262, -8.048], [0.022, 4.243, -8.033], [-8.001, 4.247, -8.046], [-8.019, 9.935, -8.01], [-8.029, 5.667, -6.022], [-6.022, 7.089, -6.022], [-4.015, 5.667, -6.022], [-2.007, 7.089, -6.022], [4.015, 5.667, -6.022], [-10.037, 7.089, -6.022], [0.0, 5.667, -6.022], [-2.007, 1.422, -6.022], [-6.022, 8.5, -4.015], [-6.022, 2.833, -4.015], [2.007, 2.833, -4.015], [-2.007, 2.833, -4.015], [-8.029, 4.245, -4.015], [-4.015, 4.245, -4.015], [-8.029, 9.911, -4.015], [0.0, 4.245, -4.015], [-8.029, 5.667, -2.007], [-6.022, 7.089, -2.007], [-4.015, 5.667, -2.007], [-2.007, 7.089, -2.007], [4.015, 5.667, -2.007], [-10.037, 7.089, -2.007], [0.0, 5.667, -2.007], [-2.007, 1.422, -2.007], [-6.022, 8.5, 0.0], [-6.022, 2.833, 0.0], [-10.037, 8.5, 0.0], [-2.007, 2.833, 0.0], [-8.029, 4.245, 0.0], [-4.015, 4.245, 0.0], [-8.029, 9.911, 0.0], [0.0, 4.245, 0.0], [-8.029, 5.667, 2.007], [-6.022, 7.089, 2.007], [-4.015, 5.667, 2.007], [-2.007, 7.089, 2.007], [4.015, 5.667, 2.007], [-10.037, 7.089, 2.007], [0.0, 5.667, 2.007], [-2.007, 1.422, 2.007], [-6.022, 8.5, 4.015], [-6.022, 2.833, 4.015], [-10.037, 8.5, 4.015], [-2.007, 2.833, 4.015], [-8.029, 4.245, 4.015], [-4.015, 4.245, 4.015], [-8.029, 9.911, 4.015], [0.0, 4.245, 4.015], [-8.029, 5.667, 6.022], [-6.022, 7.089, 6.022], [-4.015, 5.667, 6.022], [-2.007, 7.089, 6.022], [4.015, 5.667, 6.022], [-10.037, 7.089, 6.022], [0.0, 5.667, 6.022], [-2.007, 1.422, 6.022], [-7.986, 4.115, 7.832], [-8.078, 9.923, 7.973], [-4.025, 4.235, 8.074], [-6.064, 8.529, 8.011], [-10.043, 8.474, 8.039], [0.024, 4.329, 8.16], [-1.974, 8.389, 8.097], [-1.97, 2.856, 8.088], [-7.641, 5.397, 9.793], [-8.458, 10.9, 10.174], [-9.663, 6.933, 9.988], [-4.417, 5.369, 10.28], [0.07, 5.736, 10.278], [-6.036, 7.582, 10.228], [-2.348, 7.234, 10.296], [-1.75, 1.662, 10.303], [-6.223, 9.887, 11.489], [-6.479, 3.832, 11.651], [-9.032, 8.909, 11.595], [-11.291, 7.0, 11.861], [-7.766, 6.62, 12.012], [-4.564, 7.169, 12.34], [-2.198, 3.024, 12.568], [0.221, 3.702, 12.382], [-1.326, 6.489, 12.579], [1.756, 5.794, 12.537], [-4.448, 9.751, 13.224], [-4.734, 3.365, 13.267], [-7.853, 10.704, 13.467], [-6.725, 8.453, 13.973], [-9.806, 9.053, 14.12], [-6.43, 5.496, 14.159], [-9.574, 6.25, 14.148], [-3.388, 5.219, 14.346], [-0.481, 1.695, 14.335], [-2.892, 8.128, 14.403], [0.533, 7.306, 14.65], [-0.473, 4.603, 14.529], [1.716, 5.404, 15.887], [-4.892, 6.964, 15.797], [-8.499, 4.362, 15.935], [-7.454, 10.651, 16.026], [-2.152, 3.363, 16.088], [-5.078, 3.63, 16.037], [-7.93, 7.436, 16.058], [-1.748, 6.373, 16.043], [1.099, 2.498, 16.228], [-6.155, 8.748, 17.493], [-6.569, 5.596, 17.441], [-3.038, 8.2, 17.518], [-9.182, 9.368, 17.605], [-9.712, 6.238, 17.52], [-0.252, 4.402, 17.569], [-0.788, 1.25, 17.529], [-3.489, 5.089, 17.559], [0.183, 7.486, 17.581], [-7.445, 10.655, 19.207], [-7.878, 7.468, 19.22], [-8.364, 4.367, 19.173], [1.498, 5.636, 19.251], [1.016, 2.474, 19.257], [-1.674, 6.305, 19.204], [-2.097, 3.146, 19.216], [-4.806, 6.912, 19.202], [-5.232, 3.76, 19.186], [-0.769, 1.209, 20.804], [-9.221, 9.4, 20.805], [-9.69, 6.254, 20.794], [0.14, 7.524, 20.787], [-0.341, 4.419, 20.796], [-2.993, 8.187, 20.784], [-3.445, 5.007, 20.785], [-6.112, 8.775, 20.794], [-6.548, 5.616, 20.788], [-7.451, 10.66, 22.393], [-7.914, 7.543, 22.361], [-8.365, 4.389, 22.362], [1.471, 5.625, 22.391], [1.013, 2.485, 22.378], [-1.642, 6.272, 22.378], [-2.07, 3.107, 22.364], [-4.761, 6.908, 22.356], [-5.212, 3.752, 22.355]]}}, {"contact_face": "(001)", "contact_strains_percent": [5.6, -0.5], "area_angstrom2": 91.0, "formula": "Al25As56Ga28Pd18Ti52", "electron_barrier_eV": 0.84, "hole_barrier_eV": 0.9, "interface_energy_J_per_m2": 0.61, "rough_electron_barriers_at_the_semiconductors_upper_and_lower_faces_from_the_field_in_its_middle_eV": [0.97, 0.71], "k_mesh": [4, 4, 1], "largest_force_eV_per_angstrom": 0.106, "relaxation_settled": true, "thickest_mixed_layer_angstrom": 2.1, "contact_atoms": 70, "contact_atoms_over_3.6_angstrom_from_the_semiconductors": 33, "structure_from_the_learned_potential": {"lattice_angstrom": [[8.029, 5.667, 0.0], [-8.029, 5.667, 0.0], [1.837, 0.237, 39.258]], "species": ["Pd", "Pd", "Pd", "Pd", "Pd", "Pd", "Pd", "Pd", "Pd", "Ti", "Ti", "Ti", "Ti", "Ti", "Ti", "Ti", "Ti", "Ti", "Ti", "Ti", "As", "Ti", "Ti", "Ti", "Ti", "Ti", "Ti", "As", "As", "Ga", "As", "Ga", "Ga", "Ga", "Al", "Al", "As", "As", "Al", "As", "Al", "As", "As", "As", "As", "As", "Ga", "Ga", "Ga", "Ga", "Al", "Al", "Al", "Al", "As", "As", "As", "As", "Ga", "As", "Ga", "As", "Ga", "As", "Ga", "As", "Al", "Al", "Al", "Al", "As", "As", "As", "As", "Ga", "As", "Ga", "As", "Ga", "As", "Ga", "As", "Al", "Al", "Al", "Al", "As", "As", "As", "As", "Ga", "As", "Ga", "As", "Ga", "As", "Ga", "As", "Al", "Al", "Al", "Al", "As", "As", "As", "As", "Ga", "As", "Ga", "As", "Ga", "As", "Ga", "As", "As", "As", "As", "Al", "As", "Al", "Al", "Al", "Ga", "Ga", "Ga", "Ga", "As", "As", "As", "Ti", "As", "Ti", "As", "As", "Ti", "Ti", "Ti", "Ti", "Ti", "Ti", "Al", "As", "As", "Ti", "Ti", "Ti", "Ti", "Ti", "Ti", "Ti", "Ti", "Ti", "Pd", "Pd", "Pd", "Pd", "Pd", "Pd", "Pd", "Pd", "Pd", "Ti", "Ti", "Ti", "Ti", "Ti", "Ti", "Ti", "Ti", "Ti", "Ti", "Ti", "Ti", "Ti", "Ti", "Ti", "Ti", "Ti", "Ti"], "cartesian_positions_angstrom": [[2.159, 5.32, -18.712], [-3.174, 9.108, -18.654], [-4.862, 6.335, -18.612], [0.219, 2.748, -18.567], [1.482, 9.605, -18.566], [-0.373, 7.0, -18.556], [6.471, 5.933, -18.559], [-2.189, 4.568, -18.506], [3.972, 7.755, -18.497], [2.614, 2.857, -17.433], [-0.878, 9.306, -17.232], [-7.241, 6.141, -17.066], [-2.675, 6.789, -17.022], [1.764, 7.466, -16.917], [4.228, 5.546, -16.9], [0.124, 4.912, -16.894], [-1.859, 2.356, -16.892], [-4.456, 4.336, -16.843], [-3.03, 8.973, -15.521], [-5.063, 6.898, -15.402], [2.485, 4.008, -15.288], [-0.559, 7.288, -15.405], [6.658, 5.617, -15.369], [1.158, 9.628, -15.345], [0.428, 2.543, -15.311], [-2.08, 4.601, -15.256], [3.93, 7.861, -15.234], [-1.804, 2.174, -14.182], [-2.754, 6.864, -14.151], [0.384, 5.118, -14.166], [1.702, 7.293, -14.146], [4.202, 5.516, -14.121], [-4.579, 4.7, -14.124], [-6.926, 6.086, -13.758], [1.923, 2.625, -12.23], [-2.044, 8.538, -12.216], [-0.013, 10.051, -12.139], [3.92, 4.186, -12.06], [1.926, 8.526, -11.972], [0.085, 4.242, -11.911], [-1.959, 2.919, -11.855], [-4.041, 4.135, -11.833], [-1.975, 7.13, -10.145], [-6.023, 7.095, -10.068], [2.008, 7.071, -10.019], [6.02, 7.014, -10.018], [3.99, 5.614, -10.034], [0.023, 11.329, -9.998], [-4.009, 5.734, -9.992], [0.021, 5.702, -9.958], [-2.006, 8.484, -8.056], [1.997, 2.831, -8.032], [-2.021, 2.815, -8.024], [2.03, 8.505, -8.018], [4.011, 4.222, -8.027], [0.007, 9.883, -8.03], [-4.0, 4.26, -8.029], [-0.018, 4.226, -8.017], [-4.015, 5.667, -6.022], [2.007, 7.089, -6.022], [8.029, 5.667, -6.022], [-2.007, 7.089, -6.022], [0.0, 5.667, -6.022], [-2.007, 1.422, -6.022], [4.015, 5.667, -6.022], [2.007, 1.422, -6.022], [2.007, 8.5, -4.015], [-2.007, 8.5, -4.015], [-2.007, 2.833, -4.015], [2.007, 2.833, -4.015], [-4.015, 4.245, -4.015], [0.0, 9.911, -4.015], [0.0, 4.245, -4.015], [4.015, 4.245, -4.015], [-4.015, 5.667, -2.007], [2.007, 7.089, -2.007], [8.029, 5.667, -2.007], [-2.007, 7.089, -2.007], [0.0, 5.667, -2.007], [-2.007, 1.422, -2.007], [4.015, 5.667, -2.007], [2.007, 1.422, -2.007], [2.007, 8.5, 0.0], [-2.007, 8.5, 0.0], [-2.007, 2.833, 0.0], [2.007, 2.833, 0.0], [-4.015, 4.245, 0.0], [0.0, 9.911, 0.0], [0.0, 4.245, 0.0], [4.015, 4.245, 0.0], [-4.015, 5.667, 2.007], [2.007, 7.089, 2.007], [8.029, 5.667, 2.007], [-2.007, 7.089, 2.007], [0.0, 5.667, 2.007], [-2.007, 1.422, 2.007], [4.015, 5.667, 2.007], [2.007, 1.422, 2.007], [2.007, 8.5, 4.015], [-2.007, 8.5, 4.015], [-2.007, 2.833, 4.015], [2.007, 2.833, 4.015], [-4.015, 4.245, 4.015], [0.0, 9.911, 4.015], [0.0, 4.245, 4.015], [4.015, 4.245, 4.015], [-4.015, 5.667, 6.022], [2.007, 7.089, 6.022], [8.029, 5.667, 6.022], [-2.007, 7.089, 6.022], [0.0, 5.667, 6.022], [-2.007, 1.422, 6.022], [4.015, 5.667, 6.022], [2.007, 1.422, 6.022], [0.018, 4.123, 7.876], [-4.069, 4.161, 7.949], [3.931, 4.26, 8.031], [-1.989, 8.664, 7.979], [0.011, 10.074, 8.193], [-2.038, 2.764, 8.113], [1.898, 8.495, 8.06], [2.002, 2.655, 8.067], [-4.267, 5.952, 9.591], [1.05, 5.202, 9.71], [-6.744, 6.732, 9.885], [4.295, 5.239, 10.288], [6.132, 7.162, 10.242], [-1.947, 8.528, 10.484], [1.995, 7.39, 10.392], [-0.519, 10.675, 11.025], [-4.306, 4.159, 11.519], [-2.83, 6.432, 11.693], [-0.66, 4.96, 11.525], [2.218, 2.932, 11.541], [4.197, 7.402, 12.137], [1.93, 5.323, 12.275], [-0.158, 7.518, 12.01], [-0.263, 2.429, 12.407], [-5.636, 6.226, 12.381], [4.538, 3.501, 12.498], [-2.441, 4.106, 13.08], [0.977, 9.598, 12.875], [6.105, 5.702, 13.114], [-0.254, 5.141, 14.122], [2.13, 2.991, 14.154], [-4.86, 4.174, 14.186], [-3.103, 6.778, 14.287], [1.512, 7.427, 14.212], [0.408, 0.392, 14.284], [3.853, 5.511, 14.348], [-1.232, 9.071, 14.257], [-2.239, 2.097, 14.578], [-5.371, 6.423, 15.718], [-0.792, 7.026, 15.932], [-2.55, 4.512, 15.788], [4.416, 3.261, 15.775], [0.001, 2.787, 15.764], [1.734, 5.186, 15.902], [3.493, 7.813, 15.961], [0.934, 9.564, 15.979], [6.319, 5.552, 15.961], [-4.86, 4.296, 17.437], [-3.097, 6.719, 17.421], [-1.306, 9.166, 17.463], [-2.206, 2.312, 17.44], [-0.433, 4.852, 17.437], [1.358, 7.372, 17.486], [-7.566, 6.13, 17.418], [2.222, 2.93, 17.368], [4.016, 5.493, 17.375], [3.602, 7.71, 19.083], [-2.592, 4.492, 19.096], [-0.844, 7.05, 19.16], [6.224, 5.788, 19.068], [-0.029, 2.643, 19.085], [1.809, 5.128, 19.079], [0.956, 9.595, 19.12], [-5.351, 6.448, 19.141], [-3.6, 8.936, 19.005]]}, "structure_relaxed_in_r2scan": {"lattice_angstrom": [[8.029, 5.667, 0.0], [-8.029, 5.667, 0.0], [1.846, 0.236, 39.271]], "species": ["Pd", "Pd", "Pd", "Pd", "Pd", "Pd", "Pd", "Pd", "Pd", "Ti", "Ti", "Ti", "Ti", "Ti", "Ti", "Ti", "Ti", "Ti", "Ti", "Ti", "As", "Ti", "Ti", "Ti", "Ti", "Ti", "Ti", "As", "As", "Ga", "As", "Ga", "Ga", "Ga", "Al", "Al", "As", "As", "Al", "As", "Al", "As", "As", "As", "As", "As", "Ga", "Ga", "Ga", "Ga", "Al", "Al", "Al", "Al", "As", "As", "As", "As", "Ga", "As", "Ga", "As", "Ga", "As", "Ga", "As", "Al", "Al", "Al", "Al", "As", "As", "As", "As", "Ga", "As", "Ga", "As", "Ga", "As", "Ga", "As", "Al", "Al", "Al", "Al", "As", "As", "As", "As", "Ga", "As", "Ga", "As", "Ga", "As", "Ga", "As", "Al", "Al", "Al", "Al", "As", "As", "As", "As", "Ga", "As", "Ga", "As", "Ga", "As", "Ga", "As", "As", "As", "As", "Al", "As", "Al", "Al", "Al", "Ga", "Ga", "Ga", "Ga", "As", "As", "As", "Ti", "As", "Ti", "As", "As", "Ti", "Ti", "Ti", "Ti", "Ti", "Ti", "Al", "As", "As", "Ti", "Ti", "Ti", "Ti", "Ti", "Ti", "Ti", "Ti", "Ti", "Pd", "Pd", "Pd", "Pd", "Pd", "Pd", "Pd", "Pd", "Pd", "Ti", "Ti", "Ti", "Ti", "Ti", "Ti", "Ti", "Ti", "Ti", "Ti", "Ti", "Ti", "Ti", "Ti", "Ti", "Ti", "Ti", "Ti"], "cartesian_positions_angstrom": [[2.15, 5.296, -18.733], [-3.137, 9.148, -18.66], [-4.838, 6.249, -18.596], [0.227, 2.781, -18.547], [1.483, 9.558, -18.563], [-0.389, 7.035, -18.585], [6.49, 5.965, -18.567], [-2.211, 4.568, -18.505], [3.994, 7.759, -18.511], [2.664, 2.778, -17.465], [-0.872, 9.34, -17.222], [-7.226, 6.127, -17.032], [-2.652, 6.802, -17.029], [1.762, 7.402, -16.9], [4.244, 5.556, -16.9], [0.113, 4.94, -16.878], [-1.838, 2.375, -16.901], [-4.469, 4.304, -16.837], [-3.007, 8.988, -15.523], [-5.016, 6.875, -15.418], [2.478, 4.061, -15.384], [-0.561, 7.313, -15.403], [6.653, 5.627, -15.357], [1.135, 9.592, -15.315], [0.446, 2.559, -15.262], [-2.114, 4.641, -15.247], [3.908, 7.83, -15.219], [-1.811, 2.217, -14.201], [-2.75, 6.888, -14.132], [0.343, 5.152, -14.142], [1.679, 7.298, -14.102], [4.201, 5.519, -14.085], [-4.629, 4.683, -14.103], [-6.943, 6.106, -13.762], [1.918, 2.618, -12.227], [-2.031, 8.543, -12.245], [-0.02, 10.052, -12.156], [3.92, 4.16, -12.058], [1.912, 8.537, -11.96], [0.084, 4.228, -11.893], [-1.968, 2.924, -11.873], [-4.05, 4.137, -11.818], [-1.974, 7.14, -10.147], [-6.025, 7.095, -10.056], [2.003, 7.075, -10.006], [6.016, 7.019, -10.022], [3.984, 5.614, -10.048], [0.019, 11.321, -10.015], [-4.006, 5.74, -9.991], [0.017, 5.701, -9.958], [-2.004, 8.485, -8.065], [1.999, 2.836, -8.037], [-2.021, 2.817, -8.031], [2.029, 8.513, -8.02], [4.014, 4.232, -8.024], [0.006, 9.894, -8.025], [-3.997, 4.267, -8.02], [-0.019, 4.232, -8.007], [-4.015, 5.667, -6.022], [2.007, 7.089, -6.022], [8.029, 5.667, -6.022], [-2.007, 7.089, -6.022], [0.0, 5.667, -6.022], [-2.007, 1.422, -6.022], [4.015, 5.667, -6.022], [2.007, 1.422, -6.022], [2.007, 8.5, -4.015], [-2.007, 8.5, -4.015], [-2.007, 2.833, -4.015], [2.007, 2.833, -4.015], [-4.015, 4.245, -4.015], [0.0, 9.911, -4.015], [0.0, 4.245, -4.015], [4.015, 4.245, -4.015], [-4.015, 5.667, -2.007], [2.007, 7.089, -2.007], [8.029, 5.667, -2.007], [-2.007, 7.089, -2.007], [0.0, 5.667, -2.007], [-2.007, 1.422, -2.007], [4.015, 5.667, -2.007], [2.007, 1.422, -2.007], [2.007, 8.5, 0.0], [-2.007, 8.5, 0.0], [-2.007, 2.833, 0.0], [2.007, 2.833, 0.0], [-4.015, 4.245, 0.0], [0.0, 9.911, 0.0], [0.0, 4.245, 0.0], [4.015, 4.245, 0.0], [-4.015, 5.667, 2.007], [2.007, 7.089, 2.007], [8.029, 5.667, 2.007], [-2.007, 7.089, 2.007], [0.0, 5.667, 2.007], [-2.007, 1.422, 2.007], [4.015, 5.667, 2.007], [2.007, 1.422, 2.007], [2.007, 8.5, 4.015], [-2.007, 8.5, 4.015], [-2.007, 2.833, 4.015], [2.007, 2.833, 4.015], [-4.015, 4.245, 4.015], [0.0, 9.911, 4.015], [0.0, 4.245, 4.015], [4.015, 4.245, 4.015], [-4.015, 5.667, 6.022], [2.007, 7.089, 6.022], [8.029, 5.667, 6.022], [-2.007, 7.089, 6.022], [0.0, 5.667, 6.022], [-2.007, 1.422, 6.022], [4.015, 5.667, 6.022], [2.007, 1.422, 6.022], [-0.018, 4.151, 7.88], [-4.068, 4.166, 7.964], [3.928, 4.259, 8.026], [-1.987, 8.676, 7.953], [0.01, 10.072, 8.17], [-2.046, 2.76, 8.129], [1.893, 8.493, 8.068], [1.967, 2.7, 8.066], [-4.497, 5.851, 9.67], [0.944, 5.246, 9.748], [-6.831, 6.833, 9.908], [4.404, 5.205, 10.297], [6.093, 7.165, 10.245], [-1.908, 8.457, 10.412], [1.932, 7.391, 10.414], [-0.506, 10.639, 10.997], [-4.302, 4.1, 11.559], [-2.797, 6.388, 11.628], [-0.674, 4.906, 11.562], [2.234, 2.953, 11.488], [4.186, 7.368, 12.149], [1.96, 5.337, 12.265], [-0.204, 7.493, 12.037], [-0.304, 2.357, 12.375], [-5.58, 6.237, 12.35], [4.571, 3.479, 12.467], [-2.454, 4.089, 13.101], [0.96, 9.6, 12.84], [6.128, 5.675, 13.074], [-0.253, 5.11, 14.137], [2.172, 2.962, 14.112], [-4.904, 4.17, 14.195], [-3.11, 6.775, 14.23], [1.559, 7.462, 14.202], [0.428, 0.367, 14.244], [3.909, 5.449, 14.372], [-1.184, 9.097, 14.225], [-2.186, 2.064, 14.594], [-5.349, 6.434, 15.729], [-0.798, 7.028, 15.904], [-2.569, 4.516, 15.773], [4.457, 3.212, 15.772], [0.065, 2.766, 15.736], [1.75, 5.234, 15.824], [3.495, 7.816, 15.963], [0.949, 9.569, 16.004], [6.372, 5.519, 15.964], [-4.848, 4.287, 17.443], [-3.084, 6.7, 17.405], [-1.292, 9.165, 17.461], [-2.196, 2.303, 17.433], [-0.422, 4.84, 17.41], [1.36, 7.372, 17.476], [-7.533, 6.149, 17.418], [2.248, 2.949, 17.347], [4.039, 5.5, 17.366], [3.611, 7.688, 19.096], [-2.586, 4.477, 19.081], [-0.858, 7.049, 19.156], [6.246, 5.782, 19.07], [0.011, 2.653, 19.078], [1.806, 5.136, 19.069], [0.971, 9.605, 19.12], [-5.322, 6.463, 19.162], [-3.586, 8.938, 19.003]]}}, {"contact_face": "(110)", "contact_strains_percent": [4.4, -0.0], "area_angstrom2": 68.3, "formula": "Al18As41Ga19Pd21Ti40", "electron_barrier_eV": 0.81, "hole_barrier_eV": 0.93, "interface_energy_J_per_m2": 0.55, "rough_electron_barriers_at_the_semiconductors_upper_and_lower_faces_from_the_field_in_its_middle_eV": [0.88, 0.73], "k_mesh": [6, 2, 1], "largest_force_eV_per_angstrom": 0.114, "relaxation_settled": true, "thickest_mixed_layer_angstrom": 3.2, "contact_atoms": 61, "contact_atoms_over_3.6_angstrom_from_the_semiconductors": 29, "structure_from_the_learned_potential": {"lattice_angstrom": [[0.0, 5.667, 0.0], [-12.044, 0.0, 0.0], [-5.608, -1.21, 40.103]], "species": ["Ti", "Ti", "Ti", "Pd", "Pd", "Ti", "Ti", "Ti", "As", "Pd", "As", "Ti", "Pd", "Ti", "Pd", "Ti", "Ti", "Ti", "As", "Ga", "Pd", "Al", "As", "Al", "Al", "As", "As", "As", "As", "Ga", "As", "Ga", "Ga", "Al", "Al", "Al", "As", "As", "As", "Ga", "As", "Ga", "As", "Ga", "As", "Al", "Al", "Al", "As", "As", "As", "Ga", "As", "Ga", "As", "Ga", "As", "Al", "Al", "Al", "As", "As", "As", "Ga", "As", "Ga", "As", "Ga", "As", "Al", "Al", "Al", "As", "As", "As", "Ga", "As", "Ga", "As", "Ga", "As", "As", "As", "As", "Al", "Al", "Al", "Ga", "Ga", "Ga", "As", "As", "As", "Pd", "Ti", "Ti", "Ti", "As", "Ti", "Pd", "Ti", "Pd", "As", "Pd", "Pd", "Ti", "Ti", "Ti", "Ti", "Ti", "Ti", "Pd", "Ti", "Ti", "Ti", "Ti", "Ti", "Ti", "Pd", "Pd", "Pd", "Ti", "Ti", "Ti", "Ti", "Ti", "Ti", "Pd", "Pd", "Pd", "Ti", "Ti", "Ti", "Ti", "Ti", "Ti", "Pd", "Pd", "Pd"], "cartesian_positions_angstrom": [[-1.25, 5.858, -17.166], [-2.587, 2.866, -17.154], [-5.413, 1.991, -17.032], [0.039, 3.263, -17.153], [-8.02, 1.518, -17.084], [-9.52, 4.051, -17.001], [-6.947, 4.712, -16.959], [-10.632, 0.935, -16.833], [-4.584, 4.262, -16.336], [-3.497, 0.731, -15.775], [-1.448, 4.232, -15.178], [-0.897, 1.729, -14.896], [-8.539, 3.121, -14.85], [-8.497, 5.812, -14.642], [-6.268, 1.484, -14.608], [-11.134, 4.723, -14.578], [-6.124, 4.36, -14.257], [-3.602, 3.04, -14.248], [-10.517, 1.625, -14.149], [-4.335, 0.637, -13.325], [-1.899, 5.88, -13.23], [-6.109, 2.484, -12.292], [-8.01, 4.371, -12.314], [-1.804, 2.587, -12.127], [-10.017, 2.931, -12.073], [-0.025, 4.351, -12.044], [-4.13, 4.176, -12.019], [-10.006, 1.444, -10.097], [-6.037, 1.406, -10.08], [-8.024, 5.633, -10.117], [-2.003, 1.418, -9.974], [-12.012, 5.687, -9.996], [-4.012, 5.672, -9.966], [-10.019, 2.817, -8.039], [-6.048, 2.824, -8.04], [-1.996, 2.85, -7.995], [-8.034, 4.25, -8.072], [-12.02, 4.236, -8.023], [-4.031, 4.216, -8.012], [-8.029, 0.0, -6.022], [-10.037, 1.422, -6.022], [-4.015, 0.0, -6.022], [-6.022, 1.422, -6.022], [0.0, 0.0, -6.022], [-2.007, 1.422, -6.022], [-10.037, 2.833, -4.015], [-6.022, 2.833, -4.015], [-2.007, 2.833, -4.015], [-8.029, 4.245, -4.015], [-4.015, 4.245, -4.015], [0.0, 4.245, -4.015], [-8.029, 0.0, -2.007], [-10.037, 1.422, -2.007], [-4.015, 0.0, -2.007], [-6.022, 1.422, -2.007], [0.0, 0.0, -2.007], [-2.007, 1.422, -2.007], [-10.037, 2.833, 0.0], [-6.022, 2.833, 0.0], [-2.007, 2.833, 0.0], [-8.029, 4.245, 0.0], [-4.015, 4.245, 0.0], [0.0, 4.245, 0.0], [-8.029, 0.0, 2.007], [-10.037, 1.422, 2.007], [-4.015, 0.0, 2.007], [-6.022, 1.422, 2.007], [0.0, 0.0, 2.007], [-2.007, 1.422, 2.007], [-10.037, 2.833, 4.015], [-6.022, 2.833, 4.015], [-2.007, 2.833, 4.015], [-8.029, 4.245, 4.015], [-4.015, 4.245, 4.015], [0.0, 4.245, 4.015], [-8.029, 0.0, 6.022], [-10.037, 1.422, 6.022], [-4.015, 0.0, 6.022], [-6.022, 1.422, 6.022], [0.0, 0.0, 6.022], [-2.007, 1.422, 6.022], [-8.047, 4.155, 7.962], [-4.008, 4.293, 8.007], [-0.044, 4.21, 8.031], [-5.977, 2.87, 7.942], [-2.061, 2.779, 8.08], [-10.104, 2.785, 8.076], [-7.41, 5.251, 10.005], [-0.096, 5.448, 10.128], [-4.314, 5.432, 10.181], [-2.123, 1.308, 10.102], [-5.537, 2.003, 10.168], [-10.494, 1.667, 10.261], [-8.011, 1.914, 10.682], [-0.765, 1.958, 12.175], [-6.19, 0.411, 12.145], [-4.805, 3.543, 12.185], [-7.611, 3.804, 12.227], [-9.321, 5.82, 12.302], [-3.407, 0.91, 12.425], [-10.067, 2.901, 12.425], [-11.75, 4.948, 12.53], [-2.261, 4.161, 12.754], [-5.479, 1.913, 14.286], [-1.451, 0.446, 14.49], [-8.161, 1.729, 14.4], [-10.908, 1.092, 14.478], [-7.009, 4.73, 14.49], [-4.22, 5.192, 14.469], [-0.323, 3.471, 14.594], [-2.981, 2.583, 14.562], [-9.803, 4.191, 14.67], [-8.997, 5.748, 16.63], [-0.964, 1.824, 16.682], [-5.042, 3.679, 16.584], [-10.319, 2.59, 16.713], [-2.285, 4.363, 16.643], [-6.282, 0.666, 16.612], [-11.667, 5.11, 16.676], [-3.635, 1.146, 16.654], [-7.744, 3.222, 16.655], [-11.011, 0.947, 18.85], [-3.004, 2.769, 18.796], [-7.013, 4.709, 18.746], [-0.275, 3.496, 18.794], [-4.288, 5.325, 18.762], [-8.316, 1.589, 18.838], [-1.644, 0.296, 18.793], [-5.656, 2.222, 18.758], [-9.67, 4.121, 18.859], [-1.003, 1.89, 20.941], [-4.936, 3.776, 20.938], [-9.026, 5.577, 21.023], [-2.294, 4.435, 20.954], [-6.265, 0.621, 20.857], [-10.311, 2.569, 21.068], [-3.627, 1.198, 20.969], [-7.564, 3.167, 20.851], [-11.728, 5.056, 20.93]]}, "structure_relaxed_in_r2scan": {"lattice_angstrom": [[0.0, 5.667, 0.0], [-12.044, 0.0, 0.0], [-5.636, -1.187, 40.105]], "species": ["Ti", "Ti", "Ti", "Pd", "Pd", "Ti", "Ti", "Ti", "As", "Pd", "As", "Ti", "Pd", "Ti", "Pd", "Ti", "Ti", "Ti", "As", "Ga", "Pd", "Al", "As", "Al", "Al", "As", "As", "As", "As", "Ga", "As", "Ga", "Ga", "Al", "Al", "Al", "As", "As", "As", "Ga", "As", "Ga", "As", "Ga", "As", "Al", "Al", "Al", "As", "As", "As", "Ga", "As", "Ga", "As", "Ga", "As", "Al", "Al", "Al", "As", "As", "As", "Ga", "As", "Ga", "As", "Ga", "As", "Al", "Al", "Al", "As", "As", "As", "Ga", "As", "Ga", "As", "Ga", "As", "As", "As", "As", "Al", "Al", "Al", "Ga", "Ga", "Ga", "As", "As", "As", "Pd", "Ti", "Ti", "Ti", "As", "Ti", "Pd", "Ti", "Pd", "As", "Pd", "Pd", "Ti", "Ti", "Ti", "Ti", "Ti", "Ti", "Pd", "Ti", "Ti", "Ti", "Ti", "Ti", "Ti", "Pd", "Pd", "Pd", "Ti", "Ti", "Ti", "Ti", "Ti", "Ti", "Pd", "Pd", "Pd", "Ti", "Ti", "Ti", "Ti", "Ti", "Ti", "Pd", "Pd", "Pd"], "cartesian_positions_angstrom": [[-1.268, 5.831, -17.154], [-2.571, 2.841, -17.157], [-5.406, 1.965, -16.996], [0.058, 3.183, -17.158], [-8.007, 1.454, -17.116], [-9.534, 4.029, -17.003], [-6.917, 4.736, -16.983], [-10.616, 0.92, -16.88], [-4.553, 4.262, -16.357], [-3.487, 0.736, -15.709], [-1.487, 4.237, -15.171], [-0.921, 1.769, -14.881], [-8.46, 3.157, -14.952], [-8.494, 5.817, -14.598], [-6.264, 1.429, -14.577], [-11.136, 4.712, -14.628], [-6.088, 4.375, -14.246], [-3.596, 2.994, -14.278], [-10.515, 1.685, -14.178], [-4.319, 0.652, -13.241], [-1.846, 5.912, -13.205], [-6.12, 2.478, -12.28], [-8.038, 4.375, -12.302], [-1.868, 2.618, -12.123], [-10.049, 2.943, -12.077], [-0.06, 4.36, -12.03], [-4.167, 4.152, -12.026], [-10.016, 1.46, -10.088], [-6.048, 1.416, -10.064], [-8.027, 5.636, -10.12], [-2.012, 1.423, -9.972], [-12.019, 5.701, -9.996], [-4.024, 5.673, -9.979], [-10.023, 2.828, -8.041], [-6.053, 2.833, -8.041], [-2.001, 2.854, -8.001], [-8.04, 4.263, -8.059], [-12.026, 4.249, -8.017], [-4.033, 4.226, -8.008], [-8.029, 0.0, -6.022], [-10.037, 1.422, -6.022], [-4.015, 0.0, -6.022], [-6.022, 1.422, -6.022], [0.0, 0.0, -6.022], [-2.007, 1.422, -6.022], [-10.037, 2.833, -4.015], [-6.022, 2.833, -4.015], [-2.007, 2.833, -4.015], [-8.029, 4.245, -4.015], [-4.015, 4.245, -4.015], [0.0, 4.245, -4.015], [-8.029, 0.0, -2.007], [-10.037, 1.422, -2.007], [-4.015, 0.0, -2.007], [-6.022, 1.422, -2.007], [0.0, 0.0, -2.007], [-2.007, 1.422, -2.007], [-10.037, 2.833, 0.0], [-6.022, 2.833, 0.0], [-2.007, 2.833, 0.0], [-8.029, 4.245, 0.0], [-4.015, 4.245, 0.0], [0.0, 4.245, 0.0], [-8.029, 0.0, 2.007], [-10.037, 1.422, 2.007], [-4.015, 0.0, 2.007], [-6.022, 1.422, 2.007], [0.0, 0.0, 2.007], [-2.007, 1.422, 2.007], [-10.037, 2.833, 4.015], [-6.022, 2.833, 4.015], [-2.007, 2.833, 4.015], [-8.029, 4.245, 4.015], [-4.015, 4.245, 4.015], [0.0, 4.245, 4.015], [-8.029, 0.0, 6.022], [-10.037, 1.422, 6.022], [-4.015, 0.0, 6.022], [-6.022, 1.422, 6.022], [0.0, 0.0, 6.022], [-2.007, 1.422, 6.022], [-8.019, 4.166, 7.975], [-3.986, 4.29, 8.007], [-0.027, 4.223, 8.01], [-5.954, 2.862, 7.96], [-2.029, 2.768, 8.094], [-10.091, 2.811, 8.065], [-7.418, 5.303, 10.005], [-0.021, 5.413, 10.145], [-4.319, 5.406, 10.2], [-2.056, 1.269, 10.066], [-5.513, 2.037, 10.207], [-10.529, 1.718, 10.218], [-8.026, 1.938, 10.688], [-0.779, 1.968, 12.154], [-6.232, 0.45, 12.176], [-4.852, 3.573, 12.242], [-7.706, 3.843, 12.283], [-9.426, 5.86, 12.206], [-3.509, 0.926, 12.444], [-10.136, 2.931, 12.388], [-11.838, 4.883, 12.54], [-2.286, 4.158, 12.708], [-5.51, 1.918, 14.358], [-1.47, 0.465, 14.468], [-8.163, 1.737, 14.394], [-10.934, 1.062, 14.449], [-6.977, 4.742, 14.51], [-4.206, 5.221, 14.501], [-0.336, 3.443, 14.61], [-3.0, 2.577, 14.577], [-9.798, 4.161, 14.656], [-8.984, 5.743, 16.602], [-0.952, 1.808, 16.703], [-5.036, 3.67, 16.597], [-10.294, 2.566, 16.676], [-2.286, 4.336, 16.655], [-6.262, 0.65, 16.63], [-11.661, 5.073, 16.678], [-3.614, 1.142, 16.66], [-7.714, 3.189, 16.663], [-11.006, 0.945, 18.823], [-2.998, 2.772, 18.788], [-7.016, 4.691, 18.749], [-0.259, 3.492, 18.811], [-4.285, 5.298, 18.755], [-8.306, 1.559, 18.83], [-1.646, 0.27, 18.803], [-5.644, 2.202, 18.774], [-9.661, 4.085, 18.82], [-1.026, 1.877, 20.927], [-4.947, 3.778, 20.942], [-9.048, 5.579, 20.993], [-2.3, 4.416, 20.933], [-6.272, 0.592, 20.871], [-10.324, 2.538, 21.039], [-3.644, 1.215, 20.946], [-7.583, 3.164, 20.836], [-11.717, 5.116, 20.916]]}}], "notes_on_the_results": {"notes": ["in cell 4 the two interfaces together are rich in the semiconductor's anions, as the search could choose among a face's endings and add atoms; a real contact with fewer to draw on could have another barrier", "in 3 of its 4 cells the two crystals have mixed, so the interface isn't abrupt: the barrier there is that of the mixed layer found, and not of the contact's own crystal and face, and the interface energy includes the heat of that reaction, as far as this thin cell and short search let it go", "the search could add or remove atoms at the chemical potentials given, as if from a reservoir, and the interface energy includes what that gained; had the two crystals been their only source, with pure elements left over or the alloy's proportions shifted, the same cells would give 0.88 J/m², or less if those elements reacted in turn"]}, "run_times": ["structure search with the learned potential PET-MAD, 5 runs (139 to 262 atoms): 628 to 1,022 s each on 16 vCPUs (AMD EPYC).", "r²SCAN relaxation in our DFT code, 2 runs (199 to 262 atoms): 425 to 993 s each on 60 vCPUs (AMD EPYC).", "r²SCAN single point in our DFT code (262 atoms): 2,389 s on 60 vCPUs (Intel Xeon).", "r²SCAN single point in our DFT code, 2 runs (179 to 199 atoms): 117 to 282 s each on 60 vCPUs (AMD EPYC).", "r²SCAN relaxation in our DFT code, 2 runs (139 to 179 atoms): 114 to 242 s each on 16 vCPUs (AMD EPYC).", "r²SCAN single point in our DFT code (139 atoms): 168 s on 16 vCPUs (AMD EPYC)."]}